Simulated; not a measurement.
{"formula": "NaNdTiO4", "space_group": "P4/nmm", "property": "refractive index and optical absorption", "method": {"name": "r²SCAN by independent particles, moved to HSE06's gap, without excitons, local fields, phonons or spin–orbit coupling", "program": "our DFT code"}, "notes": ["The 4f electrons of Nd are held in the core, so every transition from or to them is missing, and the real crystal can absorb light below these onsets.", "The onsets share the error of HSE06's gap. In our tests on 35 oxides of early transition metals to which it gave over 4 eV, HSE06's gap was always wider than the measured one, mostly an edge of absorption, by 1.0 eV on average.", "The remaining notes are on the crystal's structure and ground state.", "Nd is calculated as trivalent, with its 4f electrons held in the core, so their moment and levels are left out. Its PAW file is pslibrary's, regenerated with an added f projector that was set by agreement with VASP.", "The gap in r²SCAN is usually too narrow, but the 4f levels that are left out, above all Pr's and Tb's, can really lie inside a wide gap, and make the real one narrower still."], "values": {"refractive_index_at_long_wavelengths": 2.0, "electronic_permittivity": 3.99, "refractive_index_at_589_nm": 2.04, "refractive_index_at_589_nm_by_polarisation": {"across c": 2.02, "along c": 2.08}, "birefringence_at_long_wavelengths": 0.063, "birefringence_at_589_nm": 0.062, "abbe_number": 33, "onset_of_direct_absorption_at_1_per_μm_eV": 4.55, "onset_above_band_gap_eV": 0.26, "onset_of_direct_absorption_at_10_per_μm_eV": 5.66, "direct_absorption_at_589_nm_per_μm": 0, "efficiency_of_an_ideal_solar_cell_0.5_μm_thick_by_direct_absorption_percent": 0.0}, "structure": {"origin_choice": 2, "cell": {"a": 3.722, "c": 13.024}, "sites": [["Na", "2c", 0.25, 0.25, 0.0825], ["Nd", "2c", 0.25, 0.25, 0.3912], ["Ti", "2c", 0.25, 0.25, 0.773], ["O", "2c", 0.25, 0.25, 0.5704], ["O", "2c", 0.25, 0.25, 0.9071], ["O", "4f", 0.75, 0.25, 0.2645]], "relaxed_in": "r²SCAN", "starting_structure": "a calculated one from the Materials Project"}, "ground_state": {"method": "r²SCAN", "program": "our DFT code", "energy_above_hull_meV_per_atom": 0, "magnetic_order_without_4f_moments": "none"}, "notes_on_the_results": {"notes": ["Every transition is moved up by 1.21 eV, which makes the least direct gap 4.34 eV, as in HSE06. The band gap in HSE06 is 4.28 eV, and without phonons nothing is absorbed between the two.", "The transition across r²SCAN's least direct gap, at Γ, is weak: its Kane energy 2|p|²/m is 0.04 eV, as a mean over polarisations (0.06 across c and 0.00 along c). Several states lie at each end, and the Kane energy is summed over those at one end. The first transition at that point whose mean Kane energy is 1 eV or more lies 0.25 eV higher.", "Some polarisation reaches 1 per μm at 4.37 eV, and at 5.66 eV all of them do, a spread of 1.29 eV. By axis, it is first reached at 4.37 eV across c and 5.66 eV along c. In between, the strongest absorption falls back to 1.1 per μm, at 4.52 eV.", "Up to 11 eV, the mean ε₂, smoothed, has peaks of 6.7 at 8.2 eV and 6.7 at 9.7 eV."], "on_the_method": {"known_error": "We have no test with 4f electrons held in the core, and in our tests on 54 other crystals with direct gaps over 1.2 eV, it missed the refractive index measured below the gap by 3% on average."}}, "run_times": {"this_property": ["Our DFT code, HSE06 single point with band energies (14 atoms, 36 k-points, bands at 3 k-points): 42 s on 16 vCPUs (AMD EPYC).", "Our DFT code, r²SCAN single point with independent-particle optics, 2 runs (14 atoms, 128 k-points): 17 s (1 k-point for the optics, 42 empty bands) and 2.5 min (61 empty bands) on 4 vCPUs (AMD EPYC).", "Together these used 22 vCPU-minutes."]}}